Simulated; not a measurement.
{"formula": "Mn2AlC", "space_group": "P6_3/mmc", "property": "electric field gradients and quadrupole couplings", "method": {"name": "r²SCAN", "program": "dft", "known_error": "In our tests on 74 crystals, none a known magnet or with a U, 83 quadrupole couplings lay typically 10% from the measured ones, but small ones can be far off, and in four salts with nearly degenerate d orbitals Fe's Mössbauer splittings were mostly 1.6 to 3 times too large."}, "notes": ["The gradients are for atoms at rest. Vzz is the tensor's principal value of largest size. A coupling is the size of eQVzz/h, for the isotope's tabulated quadrupole moment Q (Stone, IAEA, INDC(NDS)-0833, 2021).", "The gradients are those of the magnetic state, whose order, uneven filling of the orbitals or slight distortion can give a site a gradient or an asymmetry that the structure's symmetry forbids. Where it makes a site's atoms differ, the largest is given. An NQR line leaves out the hyperfine field of that order, which would split it.", "The remaining notes are on the crystal's structure and ground state.", "r²SCAN can give a metal moments that are too large, or that the real one lacks, and can choose the wrong order."], "caution": "Some of these results are doubtful; see the notes after them.", "values": {"sites": {"Mn": {"Vzz_1e21_V_per_m2": -0.73, "asymmetry": 0.0, "isotope": "55Mn", "quadrupole_coupling_size_MHz": 5.86, "highest_NQR_line_MHz": 1.76}, "Al": {"Vzz_1e21_V_per_m2": -2.59, "asymmetry": 0.0, "Vzz_axis": "along c", "isotope": "27Al", "quadrupole_coupling_size_MHz": 9.19, "highest_NQR_line_MHz": 2.76}, "C": {"Vzz_1e21_V_per_m2": 0.46, "asymmetry": 0.0}}}, "structure": {"cell": {"a": 2.854, "c": 12.805}, "sites": [["Mn", "4f", "1/3", "2/3", 0.5851], ["Al", "2c", "1/3", "2/3", 0.25], ["C", "2a", 0, 0, 0]], "relaxed_in": "r²SCAN", "starting_structure": "a calculated one, made by putting other elements into a structure from the Materials Project or the Crystallography Open Database and relaxing it with the learned potential PET-OMat"}, "ground_state": {"method": "r²SCAN", "program": "dft", "energy_above_hull_meV_per_atom": 0, "magnetic_order": "antiferromagnetic"}, "notes_on_the_results": {"notes": ["By Löwdin's projections, Al's p orbital along the axis of Vzz holds 0.99 electrons, and the two across it 0.73 each on average. These counts move charge from anions to cations, so they compare only between sites with like neighbours, and to about 0.03 electron. In our tests such counts followed large changes of a gradient, but not always those of about 10%.", "At Mn and C, a coarser mesh of k-points may change the gradient by up to a quarter, or by 0.04 × 10²¹ V/m² where it is small."]}, "run_times": {"this_property": ["r²SCAN single point with electric field gradients, 2 runs (8 atoms, spin-polarised): 24 s (2,420 k-points) and 47 s (5,887 k-points) on 16 vCPUs (AMD EPYC).", "r²SCAN single point (8 atoms, 1,156 k-points, spin-polarised): 15 s on 16 vCPUs (AMD EPYC).", "Together these used 23 vCPU-minutes."]}}